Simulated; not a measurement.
{"formula": "Ti3NbAl2C2", "space_group": "P3m1", "property": "surface energy and work function", "of": {"face": "(1 0 -1 1)", "terminations": ["Nb, with C at 1.11 Å beneath it as cut", "Al, with Ti at 0.44 Å and C at 1.09 Å beneath it as cut"]}, "method": {"name": "r²SCAN on a slab", "program": "dft", "known_error": "In our r²SCAN tests, work functions were 0.2 eV too low on average and up to 0.7 (37 faces of 16 crystals), and five elements' mean surface energies within 21% of measurement; compounds' are untested."}, "notes": ["The surface stress is rough: in our test on one face of a metal, it went from 0.8 to 1.9 N/m with the mesh and the thickness.", "The cut isn't flat, but goes round some atoms.", "The slab's two sides differ, so its energy and stress are their means, and any pair of numbers is in the order of the terminations.", "The slab is bare and stoichiometric. A learned potential (PET-OMat) chose its cut and starting positions, from which r²SCAN relaxed it, with its middle held. A reconstruction may have been missed, and no other thickness was tried."], "structure": {"cell": {"a": 3.059, "c": 13.828}, "sites": [["Ti", "1a", 0, 0, 0], ["Ti", "1a", 0, 0, 0.3298], ["Ti", "1b", "1/3", "2/3", 0.4962], ["Nb", "1b", "1/3", "2/3", 0.8247], ["Al", "1a", 0, 0, 0.66], ["Al", "1b", "1/3", "2/3", 0.1653], ["C", "1c", "2/3", "1/3", 0.4126], ["C", "1c", "2/3", "1/3", 0.9184]], "relaxed_in": "r²SCAN", "starting_structure": "a calculated one from the Materials Project", "slab": {"atoms": 32, "thickness_A": 10.4, "surface_cell": {"a": 3.06, "b": 14.16, "gamma": 83.8}}}, "values": {"mean_surface_energy_J_per_m2": 2.32, "work_function_eV": [3.57, 4.1], "mean_tensile_surface_stress_averaged_over_directions_N_per_m": 1.5, "outer_atoms_move_out_from_slab_middle_A": [{"Nb": -0.22}, {"Al": -0.36}]}, "ground_state": {"method": "r²SCAN", "program": "dft", "energy_above_hull_meV_per_atom": 7, "magnetic_order": "none"}, "notes_on_the_results": {"notes": ["The cut breaks 18.6 Ti–Ti (2.90 to 3.06 Å), 9.3 Al–Al (3.06 Å), 7.0 Ti–Al (2.87 to 2.89 Å), 7.0 Ti–C (2.10 to 2.11 Å), 4.6 Nb–Al (2.88 Å), 4.6 Nb–Nb (3.06 Å), 4.6 Ti–Nb (3.00 Å) and 2.3 Nb–C (2.19 Å) bonds per nm², for the two new faces together.", "Another cut of this face gives 2.38 J/m², as the mean of its two sides."]}, "run_times": {"this_property": ["The learned potential PET-OMat, first guess at the structure, which DFT may not use (8 atoms): 8 s on 4 vCPUs (Intel Xeon).", "The learned potential PET-OMat, screening and relaxations of candidate slabs, 3 runs (at most 112 atoms): from 62 s (1 face) to 4.4 min (14 faces) on 16 vCPUs (AMD EPYC), summing to 7.1 min.", "r²SCAN relaxation in a fixed cell, 3 runs (cell with vacuum): from 24 s (8 atoms, 144 k-points, 4 steps) to 14 min (32 atoms, 36 k-points, 5 steps) on 4 vCPUs, summing to 15 min.", "r²SCAN relaxation in a fixed cell (32 atoms, 36 k-points, cell with vacuum, 5 steps): 5 s on one H100 GPU.", "r²SCAN single point, 7 runs: from 13 s (8 atoms, 324 k-points, cell with vacuum) to 3.9 min (32 atoms, 72 k-points, cell with vacuum) on 4 vCPUs, summing to 12 min.", "r²SCAN relaxation in a fixed cell (64 atoms, 18 k-points, cell with vacuum, 6 steps): 2.8 min on 16 vCPUs (Intel Xeon).", "r²SCAN single point, 2 runs: 37 s (16 atoms, 900 k-points) and 1.8 min (64 atoms, 36 k-points, cell with vacuum) on 16 vCPUs.", "Together these used 5.1 vCPU-hours and 5 s of an H100.", "These runs were for 5 cuts of its faces together."]}}